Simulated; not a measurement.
{"property": "segregation of a dopant, solute or vacancy to a planar fault", "host": "Ru", "host_structure": "fcc", "fault": "intrinsic stacking fault on (1 1 1)", "guest": "P on a site of Ru", "series": ["Guests on sites of Ru at the intrinsic stacking fault on (1 1 1) in fcc Ru"], "definition": "A segregation energy is that of the cell with the guest at a site, less that with it at the reference, 12.0 Å from the fault's middle. A negative one means that the fault binds the guest.", "method": "r²SCAN in VASP 6.6.1, with plane waves and PAW, in a fixed periodic cell of 132 sites, in which the faults lie 24 Å apart and the guest 9.3 Å from its images. The learned potential PET-MAD, which knows no charge, relaxed 15 starts, with the guest or its neighbours pushed off each site. r²SCAN relaxed every atom, from each ideal site, with no shake to break a start's symmetry. It took the PAW files Ru and P, and our own optimiser moved the atoms. Any Bader charges are critic2's, on VASP's grid, and any moments are within the PAW spheres. The plane waves had a cutoff of 350 eV, with Gaussian smearing of 0.2 eV, and energies are taken to zero width. It was relaxed on 4×4×1 k-points, and its energy is on 7×7×2. Each final structure was run with and without spin, on the coarser mesh, and the lower state kept. PBEsol and RPBE repeated the main sites as single points on r²SCAN's structures, at 350 and 350 eV. The structures were scaled by 0.993 for PBEsol and 1.009 for RPBE, which brings the pure host to that functional's own volume. There is no spin–orbit coupling, and no vibration or temperature. Neighbours are listed out to 3.27 Å, or to 1.22 times the nearest one's distance if that is more. The clean fault's and the perfect crystal's values are from smaller cells, with their own meshes and cutoffs.", "known_errors": "No segregation energy has been checked directly. The changes that they imply in an intrinsic fault's energy missed their check against four measured alloys of Cu and Ag, with 5 to 10% of solute: all fell, as measured, but the median error was 75% (8 mJ/m²), and the three of Cu fell too far. Wider or longer cells, or denser k-meshes, moved the energies of ten substitutional solutes in nonmagnetic elemental metals by 0.005 eV (5%) on average, and at most by 0.02. Larger cells weren't tried in compounds. A search with three times the starts and no symmetry changed one of 13 cases drawn at random, none of them an interstitial, by over 0.01 eV. That was Ni in TiN, by 0.06, which can leave its site in several directions. A metal's expansion is an estimate, corrected by the finer mesh's stress and a guessed stiffness, and can differ by 0.05 Å from its relaxed structure's. Any checks and tests that are quoted were made in another program, our DFT code, on like cells. On six nonmagnetic solutes in metals, the two programs' segregation energies differed on average by 0.005 eV (6%) in r²SCAN, and 0.006 (9%) in PBEsol and RPBE.", "doubts": ["Some of these results are doubtful; see the notes after them."], "segregation_energy_on_the_site_nearest_the_fault's_middle_eV": {"r2SCAN": 0.347, "PBEsol": 0.323, "RPBE": 0.312}, "agreement": "The methods agree on the sign. They span 0.035, or 11% of their mean size.", "lowest_site_near_the_fault": {"height_ang": -5.43, "segregation_energy_eV": {"r2SCAN": -0.022, "PBEsol": -0.021, "RPBE": -0.021}}, "sites": [{"height_ang": -1.05, "segregation_energy_eV": {"r2SCAN": 0.347, "PBEsol": 0.323, "RPBE": 0.312}, "r2SCAN": {"without_the_guest": {"stacking": "hexagonal", "neighbours_ang": "3 Ru at 2.614, 3 Ru at 2.658, 6 Ru at 2.677"}, "neighbours_ang": "3 Ru at 2.639, 3 Ru at 2.666, 6 Ru at 2.674", "move_off_the_site_ang": 0.03, "bader_charge_e": -0.3, "segregation_on_the_coarser_mesh_eV": 0.393}}, {"height_ang": -3.22, "segregation_energy_eV": {"r2SCAN": 0.15, "PBEsol": 0.145, "RPBE": 0.136}, "r2SCAN": {"without_the_guest": {"stacking": "cubic", "neighbours_ang": "3 Ru at 2.658, 6 Ru at 2.677, 3 Ru at 2.696"}, "neighbours_ang": "3 Ru at 2.617, 6 Ru at 2.709, 3 Ru at 2.738", "move_off_the_site_ang": 0.11, "bader_charge_e": -0.4, "segregation_on_the_coarser_mesh_eV": 0.229}}, {"height_ang": -5.43, "segregation_energy_eV": {"r2SCAN": -0.022, "PBEsol": -0.021, "RPBE": -0.021}, "r2SCAN": {"without_the_guest": {"stacking": "cubic", "neighbours_ang": "3 Ru at 2.666, 6 Ru at 2.677, 3 Ru at 2.696"}, "neighbours_ang": "3 Ru at 2.640, 6 Ru at 2.699, 3 Ru at 2.766", "move_off_the_site_ang": 0.06, "bader_charge_e": -0.4, "segregation_on_the_coarser_mesh_eV": -0.018}}, {"height_ang": -9.79, "segregation_energy_eV": {"r2SCAN": -0.037}, "r2SCAN": {"without_the_guest": {"stacking": "cubic", "neighbours_ang": "9 Ru at 2.676, 3 Ru at 2.682"}, "neighbours_ang": "6 Ru at 2.696, 6 Ru at 2.702", "move_off_the_site_ang": 0.0, "bader_charge_e": -0.4, "segregation_on_the_coarser_mesh_eV": -0.052}}, {"height_ang": -11.97, "role": "the reference", "stands_at_eV": 0.0, "r2SCAN": {"without_the_guest": {"stacking": "cubic", "neighbours_ang": "12 Ru at 2.676"}, "neighbours_ang": "12 Ru at 2.697", "move_off_the_site_ang": 0.0, "bader_charge_e": -0.4}}], "change_in_the_fault's_energy_for_each_percent_of_those_sites_mJ_per_m2": {"about": "It's an estimate for dilute guests spread at random, with no segregation. One part sums the energies on the 6 atomic planes of Ru nearest the fault, and is uncertain by about 5.7, from the reference alone. The other is from the fault's own stress, as each per cent changes the lattice by −0.025%, taken as alike along all axes.", "r2SCAN": 26.3, "its_parts": {"from_the_sites": 24.5, "from_the_lattice": 1.8}}, "relaxation_volume_at_the_reference_from_the_cell's_pressure_r2SCAN_ang3": -1.0, "clean_fault_r2SCAN": {"energy_mJ_per_m2": -605, "expansion_along_the_normal_ang": -0.1, "volume_for_each_site_ang3": 13.51}, "perfect_crystal_r2SCAN": {"space_group": "Fm-3m (225)", "unstrained_cell_to_which_the_indices_refer": {"a_ang": 3.786, "b_ang": 3.786, "c_ang": 3.786, "alpha": 90.0, "beta": 90.0, "gamma": 90.0}, "bulk_modulus_at_fixed_shape_and_sites_GPa": 333}, "structures_r2SCAN": {"about": "The atoms are those nearest the guest, in Å from it, with z along the fault's normal.", "cell_ang": [[8.031, -4.637, 0.0], [0.0, 9.273, 0.0], [0.0, 0.0, 23.945]], "at_a_height_of_-1.05_ang": ["P 0.000 0.000 0.000", "Ru 1.327 0.766 2.149", "Ru 0.000 -1.532 2.149", "Ru -1.327 0.766 2.149", "Ru 1.359 0.785 -2.155", "Ru 0.000 -1.569 -2.155", "Ru -1.359 0.785 -2.155", "Ru 1.324 2.323 0.028", "Ru 2.674 -0.015 0.028", "Ru -1.350 -2.309 0.028", "Ru 1.350 -2.309 0.028", "Ru -2.674 -0.015 0.028", "Ru -1.324 2.323 0.028", "Ru -2.679 -1.547 -2.133", "Ru 2.679 -1.547 -2.133", "Ru 0.000 3.093 -2.133", "Ru -2.680 -1.547 2.146", "Ru 2.680 -1.547 2.146", "Ru 0.000 3.094 2.146", "Ru 0.000 0.000 4.268", "Ru -1.331 -0.769 -4.341", "Ru 0.000 1.537 -4.341", "Ru 1.331 -0.769 -4.341", "Ru 2.680 3.083 -2.128", "Ru 4.010 0.780 -2.128", "Ru -1.330 -3.863 -2.128", "Ru 1.330 -3.863 -2.128", "Ru -4.010 0.780 -2.128", "Ru -2.680 3.083 -2.128", "Ru 2.676 3.090 2.140"], "at_the_reference": ["P 0.000 0.000 0.000", "Ru 1.352 0.781 -2.197", "Ru -1.352 -0.781 2.197", "Ru 1.352 -0.781 2.197", "Ru 0.000 -1.562 -2.197", "Ru 0.000 1.562 2.197", "Ru -1.352 0.781 -2.197", "Ru 1.349 2.337 0.000", "Ru 2.699 0.000 0.000", "Ru -1.349 -2.337 0.000", "Ru 1.349 -2.337 0.000", "Ru -2.699 0.000 0.000", "Ru -1.349 2.337 0.000", "Ru 2.673 1.543 2.179", "Ru -2.673 -1.543 -2.179", "Ru 0.000 -3.086 2.179", "Ru 2.673 -1.543 -2.179", "Ru -2.673 1.543 2.179", "Ru 0.000 3.086 -2.179", "Ru -4.012 -0.776 2.187", "Ru 2.678 3.086 -2.187", "Ru -2.678 -3.086 2.187", "Ru 4.012 0.776 -2.187", "Ru -1.333 -3.862 -2.187", "Ru 2.678 -3.086 2.187", "Ru 1.333 -3.862 -2.187", "Ru 4.012 -0.776 2.187", "Ru -4.012 0.776 -2.187", "Ru -1.333 3.862 2.187", "Ru -2.678 3.086 -2.187"]}, "notes_on_the_results": {"doubts": ["The two farthest sites differ by 0.037 eV, or 11% of the largest energy near the fault, so the reference is that uncertain."]}, "run_times": ["r²SCAN relaxation of the perfect crystal, in VASP (1 atoms): 294 s on 16 vCPUs (AMD EPYC).", "r²SCAN relaxation of a fault, with single points of it and of the perfect crystal, in VASP (11 atoms): 1,839 s on 32 vCPUs (AMD EPYC).", "a search of a guest's sites and forms on the learned potential PET-MAD (132 atoms): 59 s on 16 vCPUs (AMD EPYC).", "r²SCAN runs of the wide cell without a guest, in VASP, 2 runs (132 atoms): 3,674 to 8,462 s each on 32 vCPUs (AMD EPYC, Intel Xeon).", "r²SCAN relaxation and single point of a guest at one site, in VASP, 5 runs (132 atoms): 5,466 to 6,357 s each on 32 vCPUs (AMD EPYC, Intel Xeon).", "PBEsol search for the perfect crystal's volume, in VASP (1 atoms): 49 s on 16 vCPUs (AMD EPYC).", "PBEsol single points on r²SCAN's structures, in VASP, 4 runs (132 atoms): 2,808 to 3,685 s each on 32 vCPUs (AMD EPYC, Intel Xeon).", "RPBE search for the perfect crystal's volume, in VASP (1 atoms): 65 s on 16 vCPUs (AMD EPYC).", "RPBE single points on r²SCAN's structures, in VASP, 4 runs (132 atoms): 3,086 to 4,390 s each on 32 vCPUs (AMD EPYC)."]}